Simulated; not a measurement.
{"formula": "Ti2ZnAl", "space_group": "P4/mmm", "property": "relaxed structure and formation energy", "method": {"name": "r²SCAN", "program": "dft", "known_error": "On alloys and other crystals with few anions or none in our tests, it missed measured formation enthalpies by 0.05 eV per atom and volumes by 1.5% on average. Its competing phases and elements may have used one too. Put on one zero, their energies agreed within 0.13 meV per atom in nine of ten, but about one magnetic run in fifty ended in another state."}, "notes": ["A learned potential took the relaxation's first steps, and DFT finished it. No distortion of lower symmetry was looked for, except any that an order of spins or orbitals brings, so the crystal may be unstable against one.", "The hull is built from a list of measured and predicted phases of these elements, in the same method. Most of those were relaxed by a learned potential and then loosely by DFT, which in a few left the potential's cell as it was.", "In our tests the cohesive energies of 22 transition metals missed by 0.4 eV per atom on average, and a compound carries its elements' errors in proportion.", "The states at the Fermi level are averaged over about 0.1 eV.", "The formation energy is relative to ω-Ti (lower in r²SCAN than its usual form), hcp Zn and fcc Al.", "A non-collinear magnetic order, of which none was calculated, may be lower.", "r²SCAN can give a metal moments that are too large, or that the real one lacks, and can choose the wrong order."], "caution": "Some of these results are doubtful; see the notes after them.", "values": {"formation_energy_eV_per_atom": -0.356, "energy_above_hull_meV_per_atom": 1, "cohesive_energy_eV_per_atom": 3.96, "band_gap_eV": 0.0, "states_at_fermi_level_per_eV_per_atom": 0.45, "unenhanced_sommerfeld_coefficient_mJ_per_K2_per_mol_of_atoms": 1.06, "density_g_per_cm3": 4.94, "volume_Å3_per_atom": 15.82, "magnetic_order": "ferromagnetic", "kind_of_order_is_decided_in_this_method": false, "net_moment_μB_per_formula_unit": 1.97, "dimensions_of_bonding": 3, "is_polar": false, "nearest_neighbours_Å": {"Ti–Zn": 2.78, "Al–Al": 2.8}, "neighbours": {"Ti": "4 Zn at 2.78 Å, 4 Ti at 2.80 Å and 4 Al at 2.87 Å [cuboctahedron]", "Zn": "8 Ti at 2.78 Å and 4 Zn at 2.80 Å [cuboctahedron]", "Al": "4 Al at 2.80 Å and 8 Ti at 2.87 Å [cuboctahedron]"}, "lowest_mixture_of_other_formulas": [{"formula": "Ti3ZnAl2", "space_group": "P4/mmm", "share_of_atoms": 0.6, "formation_energy_eV_per_atom": -0.388, "structure_is_from": "Alexandria"}, {"formula": "Ti4Zn3Al", "space_group": "Pmmm", "share_of_atoms": 0.4, "formation_energy_eV_per_atom": -0.311, "structure_is_from": "Alexandria"}], "energy_above_that_mixture_meV_per_atom": 1}, "structure": {"cell": {"a": 2.804, "c": 8.048}, "sites": [["Ti", "2g", 0, 0, 0.2429], ["Zn", "1c", 0.5, 0.5, 0], ["Al", "1d", 0.5, 0.5, 0.5]], "relaxed_in": "r²SCAN", "before_relaxation": {"source": "a calculated one from the Open Quantum Materials Database", "space_group": "P4/mmm", "cell": {"a": 2.814, "c": 7.92}, "sites": [["Ti", "2g", 0, 0, 0.2482], ["Zn", "1c", 0.5, 0.5, 0], ["Al", "1d", 0.5, 0.5, 0.5]]}}, "notes_on_the_results": {"notes": ["Learned potentials relaxed some other structures of this formula and put them higher, and DFT didn't calculate them. The nearest is in space group F-43m, and is estimated to lie about 230 meV per atom higher.", "The relaxed crystal is itself among the listed phases, one from OQMD.", "The magnetic order is undecided, since the lowest states are too close to rank with confidence."]}, "run_times": {"relaxation_and_ground_state": ["The learned potential PET-MAD, first guess at the structure, which DFT may not use (4 atoms): 13 s on 4 vCPUs (Intel Xeon).", "r²SCAN single point, 17 runs: from 6 s (4 atoms, 128 k-points, spin-polarised) to 18 s (8 atoms, 384 k-points, spin-polarised, light settings) on 4 vCPUs, summing to 3.1 min.", "r²SCAN single point, 2 runs (16 atoms, spin-polarised): 9 s (192 k-points, light settings) and 36 s (864 k-points) on 16 vCPUs (AMD EPYC).", "r²SCAN relaxation, 2 runs (4 atoms, 588 k-points, spin-polarised): 17 s (8 steps) and 24 s (7 steps) on 4 vCPUs (AMD EPYC).", "r²SCAN relaxation, 4 runs (spin-polarised): from 7 s (8 atoms, 300 k-points, 5 steps) to 31 s (4 atoms, 3,456 k-points, 6 steps) on 16 vCPUs (AMD EPYC), summing to 81 s.", "r²SCAN relaxation (4 atoms, 3,456 k-points, spin-polarised, 5 steps): 98 s on 16 vCPUs (AMD EPYC).", "r²SCAN single point with band energies (4 atoms, 3,456 k-points, bands at 313 k-points, spin-polarised): 12 s on 16 vCPUs (AMD EPYC).", "Together these used 79 vCPU-minutes."]}}